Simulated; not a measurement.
{"material": "amorphous Al₀.₆Si₀.₄O₀.₆₈N₀.₆₈ on Si", "family": "amorphous insulators on silicon, germanium and other cubic channels", "design": {"channel": "Si", "host": "Al", "guest": "Si", "share": 0.4, "nitrogen": 0.5}, "what": "one periodic stack of amorphous Al₀.₆Si₀.₄O₀.₆₈N₀.₆₈ and Si(001), with two interfaces", "formula": "Al37N49O48Si113", "method": "A stack is periodic, with two abrupt interfaces on Si(001), and has no native oxide, interlayer, hydrogen or fixed charge. The insulator has just enough extra anions to take the electrons of the faces' cut bonds. The insulator was melted and quenched between the faces by the learned potential PET-MAD, with every mass set to 25 u, under restraints that keep the channel whole, its back bonds free of anions, the anions apart and the film unpolarised. Then r²SCAN relaxed it for up to about eight steps at one k-point, with the channel's inner planes held, and lined up the two sides by the potentials at their atoms. The insulator's edges are medians over 6 cells of the glass alone, which PET-MAD quenched and r²SCAN relaxed. They are from PBE0 with 1/ε∞ of exact exchange, in one snapshot of PET-MAD's zero-point and 300 K vibrations. The channel's edges are HSE06's at r²SCAN's lattice, with the valence edge raised as spin–orbit coupling raises r²SCAN's. The code is our DFT code, but for the channel's lattice and spin–orbit shift and the glass's ε∞, which are VASP's.", "check_against_measurements": {"summary": "This method failed its check, against internal photoemission from one group on 12 channels and photoemission from seven groups on silicon. Between channels, a change in the insulator's conduction edge over the channel's valence edge was 0.68 eV off (root mean square), where 0.5 was allowed and predicting no change gives 0.70. A change of insulator was 0.69 eV off for electrons, against 0.64, and 0.87 for holes, against 0.92. Without silica, both were about twice as far off as predicting no change. Against internal photoemission, the conduction edges of insulators other than silica lay 0.5 eV too low on silicon, on average, and 0.5 eV too high on germanium. Barriers for holes were 0.7 eV too high on average, and Al₂O₃'s and HfO₂'s on silicon 0.9 to 2.3 eV too high. Nine of the alloy channels weren't compared, SiGe among them. The channel's gap, which the barrier for electrons subtracts, is unchecked, as are the density, the permittivity and the bonds.", "properties": {}}, "caveats": ["The potential feels no long-range field, and it sets where the ions near the interface end up, and so the interface's dipole. Melting eight pairs again in r²SCAN moved their mean barriers by up to 0.7 eV, and the standard errors leave that out.", "A stack has a gap if r²SCAN gives it over 0.3 eV at its one k-point. The others are averaged in, and the mean is unsound if they are the majority.", "By our own rule, a cell is partly crystallised if its cations' strongest Bragg peak is over half a perfect crystal's. Glassy ones have 0.15 to 0.4 of it, and some lie between.", "The hybrid's gaps of these glasses can miss those of real films by about 2 eV either way. Silica's is 9.9 eV against a measured 8.9 (Afanas'ev and Stesmans, 2000)."], "why_null": "On silicon, melts by this potential put the conduction edges of Al₂O₃, AlN and ZrO₂ 0.9 to 1.7 eV below those from internal photoemission, so such melts' barriers are left null where the cations are mostly Al or mostly Zr.", "against_photoemission": "This very pair wasn't compared. In the check's Al₂O₃ on Si, the insulator's conduction edge over the channel's valence edge is 1.37 eV below the median of 4 series of measurements (whose values span 0.6 eV), and the barrier for holes is 1.87 eV above the median of 6 series of measurements (whose values span 1.0 eV). In the check's AlN on Si, the insulator's conduction edge over the channel's valence edge is 1.70 eV below one group's measured value, and the barrier for holes is 0.53 eV below what follows from that group's gap of the insulator. Nitrogen moves the valence edge, and this design may miss by another amount.", "this_stack": {"electron_barrier_ev": null, "hole_barrier_ev": null, "r2scan_gap_at_one_k_point_ev": 0.054}, "mean_of_all_stacks": {"electron_barrier_ev": null, "hole_barrier_ev": null, "percent_with_a_gap": 60.0}, "partly_crystallised": false, "strongest_bragg_peak_of_the_cations": 0.174, "mean_atom_of_the_channel_faces": {"bonds_to_insulator_anions": 1.938, "bonds_to_insulator_cations": 0.375, "bonds_along_the_face": 0.0, "share_with_under_four_bonds": 0.0}, "largest_force_left_ev_angstrom": 0.041, "quench_ps": 13.8, "structure_from_learned_potential": {"lattice_angstrom": [[10.88, 0.0, 0.0], [0.0, 10.88, 0.0], [0.0, 0.0, 30.916]], "sites_fractional": [["Si", 0.0254, 0.0487, 0.4427], ["Si", 0.2412, 0.2386, 0.438], ["Si", 0.0279, 0.5146, 0.4409], ["Si", 0.2068, 0.756, 0.441], ["Si", 0.52, 0.9976, 0.4424], ["Si", 0.7227, 0.2206, 0.4415], ["Si", 0.5137, 0.5131, 0.4402], ["Si", 0.73, 0.7167, 0.4278], ["Si", 0.1341, 0.379, 0.3942], ["Si", 0.3724, 0.1099, 0.3979], ["Si", 0.1111, 0.8897, 0.3935], ["Si", 0.3664, 0.6361, 0.4016], ["Si", 0.6194, 0.3684, 0.3967], ["Si", 0.8734, 0.1302, 0.3963], ["Si", 0.6177, 0.8662, 0.3921], ["Si", 0.8795, 0.606, 0.3927], ["Si", 0.001, 0.254, 0.3526], ["Si", 0.2493, 0.9973, 0.3508], ["Si", 0.9946, 0.7496, 0.3516], ["Si", 0.2557, 0.5069, 0.3524], ["Si", 0.4927, 0.2435, 0.3533], ["Si", 0.751, 0.9976, 0.3526], ["Si", 0.4908, 0.7449, 0.3513], ["Si", 0.7454, 0.4902, 0.351], ["Si", 0.125, 0.125, 0.3079], ["Si", 0.375, 0.375, 0.3079], ["Si", 0.125, 0.625, 0.3079], ["Si", 0.375, 0.875, 0.3079], ["Si", 0.625, 0.125, 0.3079], ["Si", 0.875, 0.375, 0.3079], ["Si", 0.625, 0.625, 0.3079], ["Si", 0.875, 0.875, 0.3079], ["Si", 0.0, 0.0, 0.2639], ["Si", 0.25, 0.25, 0.2639], ["Si", 0.0, 0.5, 0.2639], ["Si", 0.25, 0.75, 0.2639], ["Si", 0.5, 0.0, 0.2639], ["Si", 0.75, 0.25, 0.2639], ["Si", 0.5, 0.5, 0.2639], ["Si", 0.75, 0.75, 0.2639], ["Si", 0.125, 0.375, 0.2199], ["Si", 0.375, 0.125, 0.2199], ["Si", 0.125, 0.875, 0.2199], ["Si", 0.375, 0.625, 0.2199], ["Si", 0.625, 0.375, 0.2199], ["Si", 0.875, 0.125, 0.2199], ["Si", 0.625, 0.875, 0.2199], ["Si", 0.875, 0.625, 0.2199], ["Si", 0.0, 0.25, 0.176], ["Si", 0.25, 0.0, 0.176], ["Si", 0.0, 0.75, 0.176], ["Si", 0.25, 0.5, 0.176], ["Si", 0.5, 0.25, 0.176], ["Si", 0.75, 0.0, 0.176], ["Si", 0.5, 0.75, 0.176], ["Si", 0.75, 0.5, 0.176], ["Si", 0.125, 0.125, 0.132], ["Si", 0.375, 0.375, 0.132], ["Si", 0.125, 0.625, 0.132], ["Si", 0.375, 0.875, 0.132], ["Si", 0.625, 0.125, 0.132], ["Si", 0.875, 0.375, 0.132], ["Si", 0.625, 0.625, 0.132], ["Si", 0.875, 0.875, 0.132], ["Si", 0.9953, 0.9995, 0.0844], ["Si", 0.2573, 0.2476, 0.09], ["Si", 0.0026, 0.5035, 0.0858], ["Si", 0.2469, 0.7494, 0.0859], ["Si", 0.5076, 0.0021, 0.0875], ["Si", 0.7538, 0.2475, 0.085], ["Si", 0.4965, 0.5056, 0.0851], ["Si", 0.7514, 0.7553, 0.0859], ["Si", 0.1391, 0.3728, 0.0465], ["Si", 0.394, 0.1393, 0.0451], ["Si", 0.1235, 0.8728, 0.0401], ["Si", 0.3705, 0.6335, 0.0377], ["Si", 0.628, 0.3782, 0.0433], ["Si", 0.8761, 0.1253, 0.0352], ["Si", 0.6329, 0.887, 0.0402], ["Si", 0.8889, 0.6451, 0.0411], ["Si", 0.0617, 0.211, 0.003], ["Si", 0.2679, 0.0053, 0.0091], ["Si", 0.981, 0.789, 0.9837], ["Si", 0.2586, 0.4822, 0.9953], ["Si", 0.488, 0.2852, 0.9927], ["Si", 0.7565, 0.9904, 0.9854], ["Si", 0.4777, 0.7978, 0.9978], ["Si", 0.7619, 0.5085, 0.0063], ["Si", 0.7732, 0.0137, 0.7159], ["O", 0.3354, 0.411, 0.8896], ["N", 0.8312, 0.027, 0.5892], ["Al", 0.6195, 0.6392, 0.6002], ["Al", 0.4878, 0.1257, 0.5582], ["Al", 0.8284, 0.8891, 0.6215], ["N", 0.4204, 0.227, 0.8441], ["Al", 0.0015, 0.4317, 0.9528], ["O", 0.623, 0.1064, 0.4411], ["N", 0.7443, 0.4106, 0.5226], ["N", 0.9856, 0.4419, 0.487], ["Al", 0.0836, 0.7453, 0.7485], ["O", 0.2261, 0.8368, 0.7568], ["Al", 0.3304, 0.9346, 0.5151], ["O", 0.7151, 0.8815, 0.5341], ["N", 0.6215, 0.0402, 0.6996], ["O", 0.2899, 0.8196, 0.9063], ["N", 0.3008, 0.8623, 0.6519], ["Al", 0.1475, 0.4789, 0.5684], ["Si", 0.4012, 0.8902, 0.9272], ["O", 0.453, 0.2885, 0.567], ["N", 0.9565, 0.7845, 0.6257], ["O", 0.0704, 0.1325, 0.5916], ["Al", 0.1407, 0.148, 0.9288], ["Al", 0.8757, 0.1178, 0.7964], ["N", 0.4515, 0.4296, 0.6535], ["N", 0.919, 0.6946, 0.8399], ["Al", 0.9196, 0.9299, 0.9132], ["N", 0.8723, 0.8955, 0.9704], ["O", 0.0439, 0.1084, 0.7893], ["Si", 0.8811, 0.3845, 0.7733], ["Si", 0.1165, 0.2116, 0.7603], ["N", 0.8254, 0.2485, 0.7613], ["Al", 0.8392, 0.5601, 0.7078], ["O", 0.6943, 0.7806, 0.6204], ["N", 0.6163, 0.6475, 0.8005], ["N", 0.1335, 0.8626, 0.8382], ["O", 0.7104, 0.6367, 0.6876], ["Si", 0.7596, 0.2567, 0.5169], ["N", 0.1282, 0.4002, 0.8499], ["O", 0.8003, 0.6221, 0.5209], ["O", 0.1164, 0.6363, 0.4506], ["Al", 0.0817, 0.8879, 0.5164], ["Al", 0.3769, 0.1305, 0.7695], ["N", 0.9064, 0.2139, 0.5318], ["O", 0.6333, 0.612, 0.4537], ["N", 0.1116, 0.1731, 0.4606], ["N", 0.5266, 0.7785, 0.9394], ["Si", 0.3973, 0.4982, 0.7014], ["Al", 0.8585, 0.4297, 0.617], ["Al", 0.2644, 0.2977, 0.8467], ["Si", 0.2054, 0.1952, 0.5808], ["O", 0.81, 0.8002, 0.4596], ["N", 0.652, 0.1531, 0.5359], ["Si", 0.9778, 0.3655, 0.8617], ["Al", 0.0527, 0.5689, 0.8277], ["O", 0.4131, 0.2221, 0.715], ["N", 0.4829, 0.9415, 0.4918], ["Si", 0.3545, 0.0865, 0.8595], ["O", 0.9139, 0.4427, 0.8204], ["N", 0.2609, 0.4248, 0.7126], ["O", 0.4934, 0.4688, 0.4914], ["O", 0.8694, 0.2663, 0.6172], ["O", 0.8605, 0.1103, 0.6897], ["N", 0.3137, 0.0709, 0.5619], ["Si", 0.5594, 0.2428, 0.8207], ["Si", 0.6823, 0.7757, 0.6751], ["N", 0.1797, 0.1148, 0.9836], ["Al", 0.3711, 0.6523, 0.5711], ["N", 0.532, 0.266, 0.937], ["N", 0.156, 0.5078, 0.9544], ["N", 0.2715, 0.2679, 0.626], ["N", 0.3856, 0.402, 0.9759], ["Si", 0.4499, 0.3999, 0.9248], ["O", 0.3349, 0.3069, 0.4712], ["O", 0.3775, 0.9945, 0.7229], ["Si", 0.9769, 0.8407, 0.8242], ["N", 0.5508, 0.1467, 0.7769], ["O", 0.1412, 0.8912, 0.5708], ["Al", 0.2365, 0.9189, 0.7054], ["Al", 0.6402, 0.5475, 0.5146], ["Al", 0.9001, 0.6432, 0.8988], ["N", 0.6314, 0.8623, 0.8422], ["Al", 0.0454, 0.2801, 0.5055], ["O", 0.4595, 0.6776, 0.6209], ["Si", 0.9211, 0.1613, 0.5847], ["N", 0.6982, 0.4958, 0.6135], ["N", 0.1803, 0.3129, 0.5426], ["Al", 0.585, 0.1247, 0.908], ["O", 0.185, 0.6451, 0.5751], ["O", 0.6664, 0.2972, 0.688], ["N", 0.007, 0.762, 0.9259], ["O", 0.5959, 0.3855, 0.8066], ["O", 0.5618, 0.9818, 0.5779], ["Si", 0.8838, 0.4893, 0.5283], ["O", 0.5204, 0.4943, 0.7338], ["O", 0.9451, 0.2192, 0.853], ["Al", 0.1484, 0.7733, 0.8904], ["Si", 0.4072, 0.7523, 0.6634], ["N", 0.7769, 0.4933, 0.7555], ["N", 0.2178, 0.8512, 0.4841], ["O", 0.5491, 0.8859, 0.7682], ["O", 0.2474, 0.2426, 0.7854], ["Si", 0.6263, 0.506, 0.7749], ["N", 0.7291, 0.6954, 0.8988], ["N", 0.944, 0.477, 0.8994], ["O", 0.867, 0.428, 0.9827], ["Al", 0.8297, 0.2669, 0.699], ["O", 0.036, 0.0383, 0.9126], ["Al", 0.7409, 0.7129, 0.8377], ["O", 0.0411, 0.2694, 0.9511], ["Si", 0.5311, 0.7792, 0.8082], ["N", 0.5352, 0.8137, 0.6869], ["Al", 0.6182, 0.4232, 0.6571], ["O", 0.6501, 0.1543, 0.8521], ["N", 0.3756, 0.9147, 0.9808], ["O", 0.3551, 0.6418, 0.6941], ["N", 0.1164, 0.5927, 0.7716], ["O", 0.6689, 0.5935, 0.9758], ["N", 0.4475, 0.0144, 0.8973], ["N", 0.333, 0.011, 0.811], ["N", 0.8086, 0.8737, 0.6851], ["O", 0.9816, 0.9758, 0.4858], ["N", 0.7805, 0.0025, 0.7699], ["N", 0.2099, 0.1487, 0.8742], ["Al", 0.2768, 0.2633, 0.6876], ["Si", 0.5182, 0.9397, 0.719], ["Al", 0.8313, 0.78, 0.5139], ["Al", 0.5734, 0.1929, 0.7197], ["O", 0.3744, 0.8265, 0.5594], ["Al", 0.2826, 0.9238, 0.5974], ["O", 0.3836, 0.7686, 0.816], ["Si", 0.2689, 0.8703, 0.8082], ["O", 0.9799, 0.7724, 0.5336], ["Si", 0.7029, 0.0213, 0.559], ["Al", 0.5453, 0.8413, 0.5388], ["Si", 0.1484, 0.464, 0.7466], ["Al", 0.0614, 0.7473, 0.5838], ["Si", 0.3801, 0.3732, 0.6082], ["O", 0.9701, 0.8307, 0.7725], ["O", 0.8777, 0.426, 0.6764], ["Si", 0.6111, 0.6372, 0.9305], ["O", 0.0807, 0.8602, 0.699], ["O", 0.1644, 0.628, 0.8665], ["N", 0.9087, 0.9617, 0.8499], ["Si", 0.9574, 0.7983, 0.6791], ["N", 0.0404, 0.3531, 0.7519], ["O", 0.1691, 0.1575, 0.7135], ["N", 0.6956, 0.0118, 0.9327], ["O", 0.962, 0.6688, 0.7062], ["Al", 0.1931, 0.4948, 0.8969], ["Al", 0.651, 0.8652, 0.9036], ["N", 0.9708, 0.49, 0.5751], ["Al", 0.3637, 0.3736, 0.5224], ["O", 0.5318, 0.5228, 0.9111], ["Al", 0.6425, 0.0055, 0.8033], ["Al", 0.0523, 0.0722, 0.8546], ["N", 0.3345, 0.4822, 0.5697], ["N", 0.5524, 0.6676, 0.5454]]}, "structure_after_r2scan": {"lattice_angstrom": [[10.88, 0.0, 0.0], [0.0, 10.88, 0.0], [0.0, 0.0, 30.916]], "sites_fractional": [["Si", 0.0217, 0.0443, 0.4453], ["Si", 0.239, 0.2331, 0.4408], ["Si", 0.0262, 0.5117, 0.4439], ["Si", 0.2043, 0.7515, 0.4435], ["Si", 0.5174, 0.9945, 0.4454], ["Si", 0.7193, 0.2169, 0.4428], ["Si", 0.5125, 0.5102, 0.441], ["Si", 0.7277, 0.7141, 0.4293], ["Si", 0.1324, 0.3764, 0.3962], ["Si", 0.3707, 0.1066, 0.3992], ["Si", 0.1091, 0.8868, 0.3953], ["Si", 0.3647, 0.6338, 0.4024], ["Si", 0.6186, 0.3652, 0.3972], ["Si", 0.8716, 0.1271, 0.3976], ["Si", 0.6154, 0.8654, 0.3934], ["Si", 0.8793, 0.6041, 0.3942], ["Si", 0.9995, 0.2518, 0.3535], ["Si", 0.2467, 0.995, 0.3519], ["Si", 0.9937, 0.7482, 0.3527], ["Si", 0.2527, 0.504, 0.3535], ["Si", 0.4914, 0.2413, 0.354], ["Si", 0.7496, 0.9963, 0.3534], ["Si", 0.4898, 0.7441, 0.352], ["Si", 0.7448, 0.4892, 0.3519], ["Si", 0.125, 0.125, 0.3079], ["Si", 0.375, 0.375, 0.3079], ["Si", 0.125, 0.625, 0.3079], ["Si", 0.375, 0.875, 0.3079], ["Si", 0.625, 0.125, 0.3079], ["Si", 0.875, 0.375, 0.3079], ["Si", 0.625, 0.625, 0.3079], ["Si", 0.875, 0.875, 0.3079], ["Si", 0.0, 0.0, 0.2639], ["Si", 0.25, 0.25, 0.2639], ["Si", 0.0, 0.5, 0.2639], ["Si", 0.25, 0.75, 0.2639], ["Si", 0.5, 0.0, 0.2639], ["Si", 0.75, 0.25, 0.2639], ["Si", 0.5, 0.5, 0.2639], ["Si", 0.75, 0.75, 0.2639], ["Si", 0.125, 0.375, 0.2199], ["Si", 0.375, 0.125, 0.2199], ["Si", 0.125, 0.875, 0.2199], ["Si", 0.375, 0.625, 0.2199], ["Si", 0.625, 0.375, 0.2199], ["Si", 0.875, 0.125, 0.2199], ["Si", 0.625, 0.875, 0.2199], ["Si", 0.875, 0.625, 0.2199], ["Si", 0.0, 0.25, 0.176], ["Si", 0.25, 0.0, 0.176], ["Si", 0.0, 0.75, 0.176], ["Si", 0.25, 0.5, 0.176], ["Si", 0.5, 0.25, 0.176], ["Si", 0.75, 0.0, 0.176], ["Si", 0.5, 0.75, 0.176], ["Si", 0.75, 0.5, 0.176], ["Si", 0.125, 0.125, 0.132], ["Si", 0.375, 0.375, 0.132], ["Si", 0.125, 0.625, 0.132], ["Si", 0.375, 0.875, 0.132], ["Si", 0.625, 0.125, 0.132], ["Si", 0.875, 0.375, 0.132], ["Si", 0.625, 0.625, 0.132], ["Si", 0.875, 0.875, 0.132], ["Si", 0.9946, 0.9978, 0.0854], ["Si", 0.2568, 0.2471, 0.0911], ["Si", 0.0007, 0.5046, 0.087], ["Si", 0.2467, 0.7488, 0.0866], ["Si", 0.5068, 0.0011, 0.0887], ["Si", 0.7539, 0.2469, 0.0866], ["Si", 0.4964, 0.5045, 0.0863], ["Si", 0.7518, 0.7544, 0.0873], ["Si", 0.1357, 0.3722, 0.0489], ["Si", 0.3929, 0.1373, 0.0472], ["Si", 0.1188, 0.8685, 0.0415], ["Si", 0.3684, 0.6292, 0.0391], ["Si", 0.6279, 0.3764, 0.0456], ["Si", 0.8731, 0.1241, 0.0371], ["Si", 0.6302, 0.8829, 0.042], ["Si", 0.8897, 0.6483, 0.0429], ["Si", 0.0581, 0.2098, 0.0065], ["Si", 0.264, 0.0028, 0.013], ["Si", 0.9782, 0.7875, 0.9847], ["Si", 0.2585, 0.4756, 0.9982], ["Si", 0.4893, 0.2806, 0.9966], ["Si", 0.7553, 0.9843, 0.9887], ["Si", 0.4738, 0.7937, 0.0015], ["Si", 0.7627, 0.5084, 0.0102], ["Si", 0.7617, 0.0027, 0.7153], ["O", 0.3352, 0.4063, 0.894], ["N", 0.8268, 0.0195, 0.592], ["Al", 0.6136, 0.6262, 0.6012], ["Al", 0.4834, 0.1162, 0.5591], ["Al", 0.8237, 0.8754, 0.6209], ["N", 0.4177, 0.2192, 0.8505], ["Al", 0.0002, 0.4302, 0.956], ["O", 0.6179, 0.105, 0.4456], ["N", 0.7398, 0.4056, 0.5258], ["N", 0.9845, 0.4389, 0.4905], ["Al", 0.0711, 0.7386, 0.7514], ["O", 0.2155, 0.8288, 0.7607], ["Al", 0.3268, 0.9299, 0.5174], ["O", 0.7119, 0.8731, 0.538], ["N", 0.6091, 0.0314, 0.7018], ["O", 0.2797, 0.8177, 0.9131], ["N", 0.2931, 0.8476, 0.6538], ["Al", 0.1409, 0.4694, 0.569], ["Si", 0.3953, 0.8854, 0.9316], ["O", 0.4473, 0.2773, 0.5699], ["N", 0.9515, 0.7706, 0.6276], ["O", 0.0643, 0.1237, 0.595], ["Al", 0.1305, 0.1426, 0.9322], ["Al", 0.87, 0.0906, 0.796], ["N", 0.4434, 0.4164, 0.6566], ["N", 0.9124, 0.6942, 0.8444], ["Al", 0.8783, 0.9702, 0.9138], ["N", 0.872, 0.8954, 0.9715], ["O", 0.039, 0.1066, 0.7947], ["Si", 0.8756, 0.373, 0.7784], ["Si", 0.111, 0.2083, 0.7645], ["N", 0.8227, 0.2351, 0.7669], ["Al", 0.8299, 0.5488, 0.7109], ["O", 0.689, 0.7661, 0.6216], ["N", 0.6078, 0.6363, 0.8044], ["N", 0.1255, 0.8623, 0.8436], ["O", 0.7027, 0.6304, 0.6931], ["Si", 0.7553, 0.2514, 0.5175], ["N", 0.1276, 0.3988, 0.8545], ["O", 0.7954, 0.6171, 0.5238], ["O", 0.1155, 0.6318, 0.4547], ["Al", 0.0778, 0.8803, 0.5186], ["Al", 0.3648, 0.1184, 0.7705], ["N", 0.9017, 0.2087, 0.5341], ["O", 0.6313, 0.6091, 0.4555], ["N", 0.1097, 0.1671, 0.4633], ["N", 0.5212, 0.774, 0.9438], ["Si", 0.3911, 0.4879, 0.7039], ["Al", 0.8532, 0.4198, 0.6194], ["Al", 0.2609, 0.2913, 0.8508], ["Si", 0.1982, 0.1871, 0.5827], ["O", 0.8022, 0.7985, 0.4623], ["N", 0.649, 0.1488, 0.5393], ["Si", 0.9773, 0.3641, 0.867], ["Al", 0.0482, 0.5655, 0.8314], ["O", 0.4005, 0.2099, 0.718], ["N", 0.4807, 0.9416, 0.4957], ["Si", 0.3506, 0.0787, 0.8631], ["O", 0.9098, 0.4354, 0.8251], ["N", 0.2536, 0.4174, 0.7164], ["O", 0.4907, 0.464, 0.4922], ["O", 0.8642, 0.2577, 0.6193], ["O", 0.8493, 0.1044, 0.6927], ["N", 0.3075, 0.062, 0.5651], ["Si", 0.5523, 0.2329, 0.8235], ["Si", 0.6759, 0.7648, 0.6759], ["N", 0.1732, 0.1108, 0.9878], ["Al", 0.3679, 0.6432, 0.5715], ["N", 0.5323, 0.2595, 0.9416], ["N", 0.1576, 0.4981, 0.9574], ["N", 0.2629, 0.2598, 0.6286], ["N", 0.3874, 0.3961, 0.9806], ["Si", 0.4491, 0.3931, 0.9287], ["O", 0.332, 0.294, 0.4759], ["O", 0.3661, 0.981, 0.7251], ["Si", 0.9701, 0.8404, 0.8285], ["N", 0.5391, 0.1358, 0.78], ["O", 0.1347, 0.8803, 0.5735], ["Al", 0.2298, 0.8996, 0.7071], ["Al", 0.638, 0.5426, 0.5151], ["Al", 0.8959, 0.6413, 0.9032], ["N", 0.6214, 0.8542, 0.8432], ["Al", 0.0404, 0.2738, 0.5074], ["O", 0.4536, 0.6628, 0.6225], ["Si", 0.9158, 0.1538, 0.5864], ["N", 0.6931, 0.4866, 0.6177], ["N", 0.1706, 0.3053, 0.5461], ["Al", 0.5824, 0.1233, 0.909], ["O", 0.1814, 0.6344, 0.5766], ["O", 0.6562, 0.2883, 0.693], ["N", 0.0107, 0.7368, 0.9336], ["O", 0.5881, 0.3758, 0.81], ["O", 0.5587, 0.9755, 0.5808], ["Si", 0.8789, 0.4841, 0.531], ["O", 0.5109, 0.4837, 0.7378], ["O", 0.9525, 0.2186, 0.8648], ["Al", 0.139, 0.7697, 0.8957], ["Si", 0.4013, 0.7388, 0.6642], ["N", 0.7709, 0.4809, 0.7598], ["N", 0.2157, 0.843, 0.4876], ["O", 0.5359, 0.8726, 0.7689], ["O", 0.2428, 0.2348, 0.7901], ["Si", 0.6191, 0.4951, 0.7779], ["N", 0.7223, 0.6936, 0.9018], ["N", 0.9382, 0.4748, 0.9038], ["O", 0.8694, 0.4258, 0.9884], ["Al", 0.8199, 0.259, 0.7039], ["O", 0.0241, 0.0339, 0.9163], ["Al", 0.7335, 0.7051, 0.8402], ["O", 0.0357, 0.2661, 0.9556], ["Si", 0.5212, 0.7682, 0.8098], ["N", 0.5284, 0.8033, 0.6873], ["Al", 0.6098, 0.4078, 0.6584], ["O", 0.6465, 0.1514, 0.8551], ["N", 0.3733, 0.912, 0.9857], ["O", 0.3512, 0.6325, 0.6972], ["N", 0.1093, 0.5884, 0.7752], ["O", 0.6693, 0.5934, 0.9798], ["N", 0.4472, 0.0063, 0.9014], ["N", 0.3273, 0.0028, 0.8148], ["N", 0.8013, 0.8647, 0.6853], ["O", 0.9794, 0.9723, 0.4889], ["N", 0.7684, 0.9853, 0.7691], ["N", 0.2073, 0.1411, 0.8791], ["Al", 0.2665, 0.256, 0.6897], ["Si", 0.5071, 0.9273, 0.7191], ["Al", 0.827, 0.7741, 0.5156], ["Al", 0.5604, 0.1825, 0.7221], ["O", 0.3712, 0.8188, 0.5618], ["Al", 0.2759, 0.9129, 0.5993], ["O", 0.3741, 0.7607, 0.8201], ["Si", 0.2594, 0.8634, 0.8117], ["O", 0.9749, 0.7652, 0.5353], ["Si", 0.6991, 0.0158, 0.561], ["Al", 0.5413, 0.8344, 0.5416], ["Si", 0.1408, 0.4601, 0.7497], ["Al", 0.0559, 0.7345, 0.5848], ["Si", 0.3722, 0.3631, 0.61], ["O", 0.9654, 0.8294, 0.777], ["O", 0.8703, 0.414, 0.6805], ["Si", 0.6092, 0.6336, 0.9342], ["O", 0.0719, 0.8492, 0.7018], ["O", 0.1594, 0.6268, 0.87], ["N", 0.8988, 0.97, 0.8502], ["Si", 0.9494, 0.7871, 0.6804], ["N", 0.035, 0.3488, 0.7578], ["O", 0.1599, 0.1543, 0.7179], ["N", 0.7035, 0.0076, 0.9321], ["O", 0.9513, 0.6614, 0.7102], ["Al", 0.1946, 0.4934, 0.8996], ["Al", 0.6371, 0.86, 0.904], ["N", 0.9648, 0.4862, 0.5784], ["Al", 0.3675, 0.3682, 0.5242], ["O", 0.5304, 0.5174, 0.9168], ["Al", 0.6301, 0.9917, 0.8016], ["Al", 0.0479, 0.0732, 0.8579], ["N", 0.3328, 0.4731, 0.5714], ["N", 0.5467, 0.6594, 0.547]]}, "definitions": "The barrier for holes is the channel's valence edge less the insulator's, and that for electrons is the insulator's conduction edge less the channel's. By our own rule, the glass's valence edge passes over one filled level for every 20 anions, which in oxides usually puts it 0.2 to 0.7 eV under the highest, and with nitrogen can put it further. Its conduction edge passes over up to as many empty levels that are spread over fewer than ten atoms.", "run_times": ["r²SCAN and HSE06 on the channel's crystal in our DFT code (8 atoms): 26 s on 16 vCPUs (Intel Xeon).", "melt, quench and vibrations of the glass with PET-MAD, 6 runs (130 atoms): 3,363 to 4,250 s each on 4 vCPUs (AMD EPYC).", "r²SCAN relaxation of the glass in our DFT code, 6 runs (130 atoms): 141 to 482 s each on 16 vCPUs (AMD EPYC, Intel Xeon).", "levels of the glass in our DFT code, once with HSE06 and twice with dielectric-dependent PBE0, 6 runs (130 atoms): 267 to 592 s each on 16 vCPUs (Intel Xeon).", "melt and quench of the insulator on the channel with PET-MAD, 10 runs (247 atoms): 721 to 1,587 s each on 16 vCPUs (AMD EPYC, Intel Xeon).", "r²SCAN relaxation of the stack in our DFT code, 10 runs (247 atoms): 88 to 281 s each on 16 vCPUs (AMD EPYC, Intel Xeon)."]}